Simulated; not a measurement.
{"formula": "Cd3BeSe4", "space_group": "P-43m", "property": "self-trapping of a carrier as a small polaron", "of": {"carrier": "hole"}, "method": {"name": "r²SCAN+rVV10 supercell at one k-point, searched from several distortions in PBEsol, with the carrier's self-interaction avoided by taking its energy from an orbital of the distorted, neutral cell and its forces from a run with a twentieth of it", "program": "VASP 6.6.1, with our DFT code for the permittivities", "known_error": "In 34 cases in oxides and halides, of which only three were free holes, it agreed with measurement on whether a carrier traps itself."}, "notes": ["The remaining notes are on the crystal's structure and ground state.", "The gap in r²SCAN+rVV10 is typically 20 to 30% too narrow, by our tests."], "caution": "Some of these results are doubtful; see the notes after them.", "values": {"trapping_energy_eV": 0.0}, "structure": {"cell": {"a": 5.855}, "sites": [["Cd", "3c", 0, 0.5, 0.5], ["Be", "1a", 0, 0, 0], ["Se", "4e", 0.2238, 0.2238, 0.2238]], "relaxed_in": "r²SCAN+rVV10", "starting_structure": "a calculated one from the Alexandria database"}, "ground_state": {"method": "r²SCAN+rVV10", "program": "our DFT code", "energy_above_hull_meV_per_atom": 37, "magnetic_order": "none"}, "notes_on_the_results": {"notes": ["The supercell has 48 atoms, and its images lie 10.1 Å apart. In that cell, at one mean-value k-point, away from Γ, VASP relaxed three starting distortions with PBEsol, in which none bound the hole, and then the likeliest of them with r²SCAN+rVV10. In r²SCAN+rVV10, at that k-point, the undistorted cell's highest filled orbital is 82% on Se and 18% on Cd, counting only what lies within spheres about the atoms.", "No self-trapped hole was found. From the likeliest starting structure it spread too far to count as localised in both functionals, even when the forces that it exerts on the atoms were artificially increased. So the trapping energy is given as 0. A large polaron, wider than the cell, isn't ruled out.", "A starting distortion around a single atom was calculated for Se, and for no other element. The valence-band top is mixed with Cd's 4d levels, which r²SCAN+rVV10 puts too high. That favours a free hole, so a hole that would trap itself may have been missed."]}, "run_times": {"this_property": ["Our DFT code, r²SCAN single point, 2 runs (8 atoms): 6 s (54 k-points) and 11 s (256 k-points) on 4 vCPUs (AMD EPYC).", "Our DFT code, r²SCAN single point with band energies, 2 runs (8 atoms, 54 k-points): 7 s (bands at 6 k-points) and 8 s (bands at 19 k-points) on 4 vCPUs (AMD EPYC).", "Our DFT code, r²SCAN DFPT Γ-point phonons, permittivity and Born charges with their ground state (8 atoms, 5×5×5 k-mesh, further k-points of its own for the field's response): 39 s on 16 vCPUs (AMD EPYC).", "pydefect, finite-size charge corrections, 2 runs: 3 s each on 4 vCPUs (AMD EPYC)."]}}